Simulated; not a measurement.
{"formula": "Cs5GeP3", "space_group": "Pnma", "property": "band gap under pressure", "method": {"name": "r²SCAN+rVV10, from cells of slightly less and more volume with the shape and atoms relaxed, at 0 K", "program": "dft", "known_error": "In our tests of r²SCAN on nine mostly stiff crystals without moments, the gap's dE/d ln V was on average 1.0 eV from the measured one and its dE/dP 7 meV per GPa, though a soft crystal's error per GPa can be many times that."}, "caution": "Some of these results are doubtful; see the notes after them.", "values": {"gap_slope_with_pressure_meV_per_GPa": 12.4, "gap_slope_with_log_volume_eV": -0.23, "least_direct_gap_slope_with_log_volume_eV": -0.28, "hydrostatic_bulk_modulus_GPa": 18.4}, "structure": {"cell": {"a": 14.172, "b": 5.95, "c": 15.508}, "sites": [["Cs", "4c", 0.0468, 0.25, 0.1554], ["Cs", "4c", 0.0627, 0.25, 0.4517], ["Cs", "4c", 0.1202, 0.25, 0.6876], ["Cs", "4c", 0.2762, 0.25, 0.2954], ["Cs", "4c", 0.3546, 0.25, 0.5508], ["Ge", "4c", 0.261, 0.25, 0.9348], ["P", "4c", 0.103, 0.25, 0.9139], ["P", "4c", 0.3084, 0.25, 0.0739], ["P", "4c", 0.3663, 0.25, 0.8241]], "relaxed_in": "r²SCAN+rVV10", "starting_structure": "a measured one from the Crystallography Open Database"}, "ground_state": {"method": "r²SCAN+rVV10", "program": "dft", "energy_above_hull_meV_per_atom": 0, "band_gap_eV": 1.07, "magnetic_order": "none"}, "notes_on_the_results": {"notes": ["With 2% less and more volume (steps of 0.02 in ln V), and the shape and atoms relaxed, the pressure changes by +0.39 and −0.34 GPa, which is a bulk modulus of 18.4 GPa. Each 1% of volume changes a by 0.28%, b by 0.24% and c by 0.48%.", "The r²SCAN+rVV10 gap changes by +5 meV when squeezed and by −4 meV when stretched, so dE/d ln V is −0.23 eV and dE/dP is 12.4 meV per GPa.", "The least direct gap changes by +5 meV when squeezed and by −6 meV when stretched, so its dE/d ln V is −0.28 eV and its dE/dP is 15.3 meV per GPa.", "A slope of under 1 eV in the volume is within the method's error, so even its sign is unsure.", "The remaining notes are on the crystal's structure and ground state.", "At its size, the gap in r²SCAN+rVV10 is typically 20 to 40% too narrow, by our tests, and can be under half the real one."]}, "run_times": {"this_property": ["r²SCAN+rVV10 relaxation in a fixed cell, 8 runs (36 atoms, 32 k-points): from 24 s (3 steps) to 1.7 min (5 steps) on 16 vCPUs, summing to 8.8 min.", "r²SCAN+rVV10 single point with band energies, 3 runs (36 atoms, 8 k-points, bands at 19 k-points): 20 to 34 s each on 16 vCPUs, summing to 77 s.", "Together these used 2.7 vCPU-hours."]}}